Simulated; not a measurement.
{"formula": "Mg2CoGa", "space_group": "P6_3/mmc", "property": "Bader charges", "method": {"name": "r²SCAN, with Bader's analysis of the density", "program": "our DFT code", "known_error": "In our tests on over 100 crystals, our DFT code's and VASP's mean charges of an element differed by 0.01 e in the median, and by about 0.3 e at most, in perchlorates, where our DFT code's match a calculation with all the electrons."}, "notes": ["A Bader charge is not an oxidation state: in a salt it's usually smaller, and in an alloy it also counts how the atoms share the space.", "Our own script averages the atoms' charges, and gives any maximum of the density on a bond between two like atoms of a non-metal or metalloid to those atoms.", "Electrons between the atoms, as in an electride, count as an atom's unless the density has a maximum there.", "The remaining notes are on the crystal's structure and ground state.", "r²SCAN puts the magnetic metals Cr, Fe and Co too low in energy beside many of their compounds, so one that has been made can seem unstable, most of all where that element is among its competing phases.", "r²SCAN can give a metal moments that are too large, or that the real one lacks, and can choose the wrong order."], "caution": "The crystal's structure or ground state is in some doubt; see the notes after the results.", "structure": {"cell": {"a": 4.207, "c": 8.705}, "sites": [["Mg", "4f", "1/3", "2/3", 0.5853], ["Co", "2c", "1/3", "2/3", 0.25], ["Ga", "2b", 0, 0, 0.25]], "relaxed_in": "r²SCAN", "starting_structure": "a calculated one from the Alexandria database"}, "values": {"mean_charges_e": {"Mg": 1.47, "Co": -2.07, "Ga": -0.86}, "mean_basin_volumes_Å3": {"Mg": 7.0, "Co": 28.9, "Ga": 23.7}}, "ground_state": {"method": "r²SCAN", "program": "our DFT code", "energy_above_hull_meV_per_atom": 119, "magnetic_order": "antiferromagnetic"}, "notes_on_the_results": {"notes": ["The remaining notes are on the crystal's structure and ground state.", "In its magnetic order, a distortion strains the crystal by up to 1.0% and shifts atoms by up to 0.01 Å, which is averaged out in the structure that is given."]}, "run_times": {"this_property": ["Our DFT code, r²SCAN single point with Bader charges (16 atoms, 405 k-points, spin-polarised): 48 s on 16 vCPUs (AMD EPYC)."]}}